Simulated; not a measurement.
{"material": "amorphous Al₀.₉Ti₀.₁O₀.₉₄N₀.₄ on GaSb", "family": "amorphous insulators on silicon, germanium and other cubic channels", "design": {"channel": "GaSb", "host": "Al", "guest": "Ti", "share": 0.1, "nitrogen": 0.3}, "what": "one periodic stack of amorphous Al₀.₉Ti₀.₁O₀.₉₄N₀.₄ and GaSb(001), with two interfaces", "formula": "Al74Ga48Ti8N36O85Sb40", "method": "A stack is periodic, with two abrupt interfaces on GaSb(001), and has no native oxide, interlayer, hydrogen or fixed charge. Both of the channel's faces end in Ga. The insulator has just enough extra anions to take the electrons of the faces' cut bonds. The insulator was melted and quenched between the faces by the learned potential PET-MAD, with every mass set to 25 u, under restraints that keep the channel whole, its back bonds free of anions, the anions apart and the film unpolarised. Then r²SCAN relaxed it for up to about eight steps at one k-point, with the channel's inner planes held, and lined up the two sides by the potentials at their atoms. The insulator's edges are medians over 6 cells of the glass alone, which PET-MAD quenched and r²SCAN relaxed. They are from PBE0 with 1/ε∞ of exact exchange, in one snapshot of PET-MAD's zero-point and 300 K vibrations. The channel's edges are HSE06's at r²SCAN's lattice, with the valence edge raised as spin–orbit coupling raises r²SCAN's. The code is our DFT code, but for the channel's lattice and spin–orbit shift and the glass's ε∞, which are VASP's.", "check_against_measurements": {"summary": "This method failed its check, against internal photoemission from one group on 12 channels and photoemission from seven groups on silicon. Between channels, a change in the insulator's conduction edge over the channel's valence edge was 0.68 eV off (root mean square), where 0.5 was allowed and predicting no change gives 0.70. A change of insulator was 0.69 eV off for electrons, against 0.64, and 0.87 for holes, against 0.92. Without silica, both were about twice as far off as predicting no change. Against internal photoemission, the conduction edges of insulators other than silica lay 0.5 eV too low on silicon, on average, and 0.5 eV too high on germanium. Barriers for holes were 0.7 eV too high on average, and Al₂O₃'s and HfO₂'s on silicon 0.9 to 2.3 eV too high. Nine of the alloy channels weren't compared, SiGe among them. The channel's gap, which the barrier for electrons subtracts, is unchecked, as are the density, the permittivity and the bonds.", "properties": {}}, "caveats": ["The potential feels no long-range field, and it sets where the ions near the interface end up, and so the interface's dipole. Melting eight pairs again in r²SCAN moved their mean barriers by up to 0.7 eV, and the standard errors leave that out.", "A stack has a gap if r²SCAN gives it over 0.3 eV at its one k-point. The others are averaged in, and the mean is unsound if they are the majority.", "By our own rule, a cell is partly crystallised if its cations' strongest Bragg peak is over half a perfect crystal's. Glassy ones have 0.15 to 0.4 of it, and some lie between.", "The hybrid's gaps of these glasses can miss those of real films by about 2 eV either way. Silica's is 9.9 eV against a measured 8.9 (Afanas'ev and Stesmans, 2000)."], "against_photoemission": "This very pair wasn't compared. In the check's Al₂O₃ on GaSb, the insulator's conduction edge over the channel's valence edge is within 0.1 eV of one group's measured value, and the barrier for holes is 1.14 eV above what follows from that group's gap of the insulator. Nitrogen moves the valence edge, and this design may miss by another amount.", "this_stack": {"electron_barrier_ev": 2.559, "hole_barrier_ev": 2.308, "r2scan_gap_at_one_k_point_ev": 0.121}, "mean_of_all_stacks": {"electron_barrier_ev": 2.139, "hole_barrier_ev": 2.726, "percent_with_a_gap": 70.0}, "partly_crystallised": false, "strongest_bragg_peak_of_the_cations": 0.138, "mean_atom_of_the_channel_faces": {"bonds_to_insulator_anions": 1.688, "bonds_to_insulator_cations": 0.375, "bonds_along_the_face": 0.125, "share_with_under_four_bonds": 0.188}, "largest_force_left_ev_angstrom": 0.084, "quench_ps": 13.8, "structure_from_learned_potential": {"lattice_angstrom": [[12.272, 0.0, 0.0], [0.0, 12.272, 0.0], [0.0, 0.0, 33.876]], "sites_fractional": [["Ga", 0.9589, 0.9507, 0.4471], ["Ga", 0.2711, 0.2474, 0.4549], ["Ga", 0.0308, 0.5239, 0.4449], ["Ga", 0.1783, 0.6624, 0.456], ["Ga", 0.4752, 0.9794, 0.4472], ["Ga", 0.716, 0.2446, 0.4504], ["Ga", 0.485, 0.4522, 0.4629], ["Ga", 0.7935, 0.7617, 0.4653], ["Sb", 0.1368, 0.3667, 0.4076], ["Sb", 0.3792, 0.1272, 0.4009], ["Sb", 0.128, 0.8607, 0.4108], ["Sb", 0.3705, 0.608, 0.4158], ["Sb", 0.6205, 0.3841, 0.4045], ["Sb", 0.8684, 0.1252, 0.4122], ["Sb", 0.6312, 0.8603, 0.4142], ["Sb", 0.877, 0.633, 0.4071], ["Ga", 0.0001, 0.2488, 0.3646], ["Ga", 0.245, 0.9961, 0.3628], ["Ga", 0.0004, 0.7534, 0.3616], ["Ga", 0.2554, 0.4984, 0.3636], ["Ga", 0.5036, 0.2529, 0.3597], ["Ga", 0.7419, 0.9945, 0.3653], ["Ga", 0.4947, 0.7417, 0.3677], ["Ga", 0.7535, 0.5066, 0.3621], ["Sb", 0.125, 0.125, 0.317], ["Sb", 0.375, 0.375, 0.317], ["Sb", 0.125, 0.625, 0.317], ["Sb", 0.375, 0.875, 0.317], ["Sb", 0.625, 0.125, 0.317], ["Sb", 0.875, 0.375, 0.317], ["Sb", 0.625, 0.625, 0.317], ["Sb", 0.875, 0.875, 0.317], ["Ga", 0.0, 0.0, 0.2717], ["Ga", 0.25, 0.25, 0.2717], ["Ga", 0.0, 0.5, 0.2717], ["Ga", 0.25, 0.75, 0.2717], ["Ga", 0.5, 0.0, 0.2717], ["Ga", 0.75, 0.25, 0.2717], ["Ga", 0.5, 0.5, 0.2717], ["Ga", 0.75, 0.75, 0.2717], ["Sb", 0.125, 0.375, 0.2264], ["Sb", 0.375, 0.125, 0.2264], ["Sb", 0.125, 0.875, 0.2264], ["Sb", 0.375, 0.625, 0.2264], ["Sb", 0.625, 0.375, 0.2264], ["Sb", 0.875, 0.125, 0.2264], ["Sb", 0.625, 0.875, 0.2264], ["Sb", 0.875, 0.625, 0.2264], ["Ga", 0.0, 0.25, 0.1811], ["Ga", 0.25, 0.0, 0.1811], ["Ga", 0.0, 0.75, 0.1811], ["Ga", 0.25, 0.5, 0.1811], ["Ga", 0.5, 0.25, 0.1811], ["Ga", 0.75, 0.0, 0.1811], ["Ga", 0.5, 0.75, 0.1811], ["Ga", 0.75, 0.5, 0.1811], ["Sb", 0.125, 0.125, 0.1358], ["Sb", 0.375, 0.375, 0.1358], ["Sb", 0.125, 0.625, 0.1358], ["Sb", 0.375, 0.875, 0.1358], ["Sb", 0.625, 0.125, 0.1358], ["Sb", 0.875, 0.375, 0.1358], ["Sb", 0.625, 0.625, 0.1358], ["Sb", 0.875, 0.875, 0.1358], ["Ga", 0.0015, 0.9959, 0.0932], ["Ga", 0.248, 0.2562, 0.0889], ["Ga", 0.9995, 0.501, 0.0885], ["Ga", 0.2547, 0.747, 0.0916], ["Ga", 0.5034, 0.0034, 0.086], ["Ga", 0.7425, 0.2567, 0.0879], ["Ga", 0.5048, 0.4964, 0.0891], ["Ga", 0.7432, 0.7597, 0.0902], ["Sb", 0.1261, 0.3793, 0.041], ["Sb", 0.3873, 0.1512, 0.0405], ["Sb", 0.1356, 0.8828, 0.0496], ["Sb", 0.3757, 0.6199, 0.0463], ["Sb", 0.6367, 0.3953, 0.0356], ["Sb", 0.8697, 0.1129, 0.0495], ["Sb", 0.6329, 0.881, 0.037], ["Sb", 0.8711, 0.6372, 0.0476], ["Ga", 0.0111, 0.2136, 0.0075], ["Ga", 0.23, 0.0411, 0.0072], ["Ga", 0.9976, 0.769, 0.0066], ["Ga", 0.2739, 0.4904, 0.993], ["Ga", 0.4619, 0.3309, 0.9934], ["Ga", 0.8011, 0.9845, 0.9906], ["Ga", 0.5099, 0.7309, 0.9997], ["Ga", 0.7521, 0.5546, 0.9883], ["O", 0.8668, 0.4541, 0.6484], ["O", 0.022, 0.2663, 0.5362], ["N", 0.4495, 0.0626, 0.497], ["O", 0.8647, 0.7849, 0.9133], ["O", 0.5796, 0.5204, 0.64], ["Al", 0.2979, 0.1716, 0.7434], ["O", 0.6237, 0.767, 0.8986], ["O", 0.0056, 0.079, 0.6351], ["Al", 0.9192, 0.9763, 0.6586], ["Al", 0.474, 0.5507, 0.6789], ["Al", 0.8806, 0.5997, 0.651], ["O", 0.6466, 0.625, 0.8308], ["O", 0.1044, 0.3707, 0.8498], ["Ti", 0.583, 0.5073, 0.8517], ["N", 0.7273, 0.683, 0.5065], ["O", 0.8523, 0.0028, 0.8489], ["N", 0.2691, 0.5005, 0.8711], ["O", 0.8014, 0.668, 0.7627], ["O", 0.7489, 0.9133, 0.7315], ["O", 0.1705, 0.132, 0.7585], ["Al", 0.9186, 0.6028, 0.7514], ["N", 0.5763, 0.507, 0.5044], ["O", 0.1968, 0.9496, 0.8442], ["O", 0.9158, 0.4012, 0.8886], ["Al", 0.0103, 0.7567, 0.7034], ["Al", 0.3626, 0.5034, 0.9158], ["Al", 0.3259, 0.9163, 0.7345], ["O", 0.4211, 0.6386, 0.8105], ["O", 0.1285, 0.7527, 0.6697], ["Al", 0.1591, 0.813, 0.5405], ["Al", 0.1278, 0.4686, 0.8904], ["O", 0.3715, 0.1926, 0.6298], ["O", 0.2456, 0.6745, 0.7345], ["N", 0.2198, 0.7093, 0.5057], ["N", 0.1486, 0.3025, 0.6262], ["N", 0.6251, 0.246, 0.4936], ["N", 0.5026, 0.5466, 0.8968], ["O", 0.2663, 0.2563, 0.701], ["Al", 0.8946, 0.9116, 0.5383], ["O", 0.7636, 0.6736, 0.6341], ["O", 0.0368, 0.7098, 0.9576], ["N", 0.1967, 0.4746, 0.6927], ["Ti", 0.2797, 0.4997, 0.6478], ["O", 0.0372, 0.0776, 0.8181], ["Al", 0.8294, 0.3926, 0.6013], ["O", 0.9603, 0.6891, 0.6204], ["O", 0.4088, 0.0253, 0.588], ["Ti", 0.6436, 0.2675, 0.5493], ["Al", 0.0903, 0.0087, 0.7725], ["Al", 0.148, 0.6679, 0.9281], ["N", 0.1771, 0.7021, 0.8214], ["Al", 0.8917, 0.1146, 0.8148], ["Ti", 0.9451, 0.3791, 0.7832], ["O", 0.9253, 0.643, 0.6968], ["Al", 0.5517, 0.0283, 0.8277], ["O", 0.5179, 0.8734, 0.8325], ["O", 0.8347, 0.0679, 0.6911], ["Al", 0.8857, 0.9696, 0.7405], ["O", 0.3875, 0.8361, 0.7681], ["Al", 0.4987, 0.0216, 0.5465], ["Al", 0.093, 0.0607, 0.8668], ["Al", 0.2645, 0.5274, 0.7364], ["O", 0.1563, 0.7105, 0.5781], ["N", 0.2116, 0.1353, 0.4867], ["Al", 0.2401, 0.3911, 0.8308], ["Al", 0.5021, 0.1323, 0.6144], ["Al", 0.2145, 0.5926, 0.551], ["N", 0.8735, 0.5321, 0.9564], ["Al", 0.9826, 0.2933, 0.862], ["Al", 0.5068, 0.1213, 0.7399], ["N", 0.3526, 0.5335, 0.5386], ["O", 0.2177, 0.7776, 0.9052], ["Al", 0.474, 0.7733, 0.7996], ["O", 0.5066, 0.4245, 0.8139], ["N", 0.1269, 0.1303, 0.974], ["O", 0.6278, 0.9941, 0.8728], ["O", 0.2199, 0.0883, 0.8951], ["Al", 0.2707, 0.9805, 0.5817], ["O", 0.6286, 0.6358, 0.9708], ["Al", 0.5369, 0.881, 0.8842], ["N", 0.7819, 0.8381, 0.568], ["Al", 0.4277, 0.507, 0.7826], ["N", 0.0165, 0.1758, 0.8931], ["O", 0.5603, 0.1449, 0.5643], ["O", 0.7815, 0.7961, 0.8325], ["Al", 0.2499, 0.2106, 0.6014], ["O", 0.9099, 0.2669, 0.6065], ["N", 0.7671, 0.1937, 0.891], ["O", 0.583, 0.258, 0.631], ["O", 0.8154, 0.0811, 0.7718], ["Ti", 0.4534, 0.2409, 0.8201], ["Al", 0.3722, 0.3845, 0.5381], ["O", 0.1716, 0.9033, 0.608], ["O", 0.9731, 0.8852, 0.6185], ["Al", 0.3845, 0.2818, 0.6716], ["O", 0.6011, 0.7723, 0.773], ["Al", 0.1662, 0.752, 0.7697], ["O", 0.6873, 0.3978, 0.5848], ["O", 0.1825, 0.8957, 0.7532], ["O", 0.2509, 0.9377, 0.9624], ["O", 0.5653, 0.0177, 0.7747], ["Al", 0.9275, 0.9059, 0.9315], ["O", 0.0945, 0.3857, 0.9319], ["N", 0.4214, 0.2185, 0.7697], ["Al", 0.9023, 0.876, 0.8273], ["Al", 0.8484, 0.791, 0.6149], ["N", 0.2789, 0.9096, 0.5339], ["Al", 0.4809, 0.6053, 0.5339], ["Al", 0.7578, 0.7393, 0.8806], ["O", 0.0371, 0.7054, 0.7521], ["O", 0.0368, 0.8836, 0.545], ["O", 0.5702, 0.8087, 0.6257], ["O", 0.3541, 0.84, 0.6875], ["Al", 0.5472, 0.6645, 0.9274], ["Al", 0.7137, 0.7098, 0.7966], ["Al", 0.4976, 0.8124, 0.6731], ["Al", 0.4834, 0.2071, 0.4905], ["Al", 0.159, 0.0218, 0.9368], ["N", 0.609, 0.639, 0.5693], ["N", 0.8283, 0.0205, 0.9354], ["O", 0.3489, 0.8981, 0.462], ["O", 0.8876, 0.2641, 0.7442], ["O", 0.5626, 0.9117, 0.7019], ["Al", 0.7296, 0.2695, 0.8485], ["O", 0.9588, 0.9091, 0.7814], ["N", 0.8701, 0.8867, 0.4838], ["O", 0.1056, 0.4791, 0.5426], ["Al", 0.054, 0.9967, 0.5913], ["O", 0.6098, 0.2003, 0.8277], ["O", 0.0072, 0.7932, 0.8485], ["N", 0.7761, 0.9087, 0.6438], ["N", 0.3951, 0.3267, 0.4828], ["N", 0.0175, 0.2789, 0.689], ["Al", 0.036, 0.2068, 0.7386], ["O", 0.7148, 0.4181, 0.8516], ["Al", 0.2978, 0.0139, 0.4946], ["Al", 0.0848, 0.7769, 0.6185], ["Al", 0.0808, 0.2394, 0.937], ["Al", 0.3366, 0.8422, 0.9335], ["O", 0.4926, 0.2289, 0.6986], ["N", 0.8799, 0.2692, 0.8221], ["O", 0.4734, 0.7422, 0.5155], ["O", 0.3269, 0.2863, 0.8409], ["Al", 0.9259, 0.6428, 0.9235], ["N", 0.2766, 0.4858, 0.7887], ["O", 0.6486, 0.125, 0.7148], ["Al", 0.7895, 0.1668, 0.7291], ["O", 0.5437, 0.6786, 0.6802], ["O", 0.8719, 0.456, 0.557], ["Al", 0.8785, 0.1693, 0.9247], ["Al", 0.3464, 0.7995, 0.5033], ["Ti", 0.6937, 0.5461, 0.5341], ["N", 0.4384, 0.7442, 0.9514], ["O", 0.6021, 0.0357, 0.6342], ["Al", 0.617, 0.8995, 0.7505], ["Al", 0.2635, 0.7275, 0.6861], ["Al", 0.5451, 0.3972, 0.6132], ["O", 0.4941, 0.3524, 0.5655], ["Al", 0.1525, 0.3371, 0.6818], ["N", 0.3743, 0.4097, 0.9607], ["Ti", 0.6993, 0.9821, 0.6814], ["Al", 0.938, 0.4069, 0.9416], ["O", 0.4221, 0.0869, 0.8385], ["Al", 0.2841, 0.599, 0.8288], ["Al", 0.0321, 0.6427, 0.8388], ["N", 0.944, 0.532, 0.8123], ["N", 0.4033, 0.9249, 0.898], ["O", 0.9503, 0.4438, 0.4787], ["Al", 0.6577, 0.9176, 0.6054], ["O", 0.7811, 0.2236, 0.5468], ["O", 0.2455, 0.5742, 0.9461], ["O", 0.0718, 0.3248, 0.7694], ["N", 0.9372, 0.2661, 0.9613], ["Al", 0.8456, 0.4923, 0.8555], ["Al", 0.1548, 0.8173, 0.8585], ["O", 0.9999, 0.0666, 0.7365], ["O", 0.0527, 0.9549, 0.9086], ["O", 0.4226, 0.5224, 0.73], ["O", 0.2125, 0.517, 0.6008], ["Ti", 0.6534, 0.771, 0.5427], ["O", 0.9039, 0.4626, 0.7359], ["N", 0.4094, 0.4168, 0.6503], ["O", 0.9248, 0.8872, 0.9837], ["N", 0.1724, 0.0979, 0.5761], ["Al", 0.162, 0.394, 0.5813], ["Al", 0.0175, 0.2226, 0.6393], ["Al", 0.6265, 0.2375, 0.6801], ["Al", 0.7523, 0.0486, 0.8876], ["Al", 0.8852, 0.3607, 0.6984], ["Al", 0.3242, 0.0147, 0.8679], ["O", 0.7548, 0.2899, 0.6913], ["O", 0.3723, 0.0506, 0.7268], ["N", 0.2563, 0.2994, 0.5556], ["O", 0.8193, 0.6106, 0.8828], ["O", 0.9313, 0.0488, 0.559], ["Al", 0.9124, 0.1905, 0.5607], ["O", 0.5928, 0.9208, 0.5556], ["Al", 0.9825, 0.4174, 0.5269], ["O", 0.345, 0.6307, 0.6609], ["Al", 0.1602, 0.1946, 0.5328], ["Al", 0.6203, 0.6612, 0.63], ["N", 0.0528, 0.6001, 0.8918], ["O", 0.9525, 0.8869, 0.6992]]}, "structure_after_r2scan": {"lattice_angstrom": [[12.272, 0.0, 0.0], [0.0, 12.272, 0.0], [0.0, 0.0, 33.876]], "sites_fractional": [["Ga", 0.9566, 0.9497, 0.4489], ["Ga", 0.2702, 0.2448, 0.4565], ["Ga", 0.0279, 0.5176, 0.4459], ["Ga", 0.1765, 0.6547, 0.4579], ["Ga", 0.4735, 0.9754, 0.4482], ["Ga", 0.7171, 0.2446, 0.4517], ["Ga", 0.4852, 0.4476, 0.4646], ["Ga", 0.7936, 0.7591, 0.4673], ["Sb", 0.1385, 0.3627, 0.408], ["Sb", 0.3787, 0.1251, 0.401], ["Sb", 0.1266, 0.8592, 0.4122], ["Sb", 0.3722, 0.6056, 0.4161], ["Sb", 0.6206, 0.3843, 0.4049], ["Sb", 0.8687, 0.1246, 0.413], ["Sb", 0.63, 0.8596, 0.4149], ["Sb", 0.8767, 0.6315, 0.4081], ["Ga", 0.0, 0.2486, 0.3652], ["Ga", 0.241, 0.9929, 0.3638], ["Ga", 0.9998, 0.7531, 0.3625], ["Ga", 0.254, 0.4981, 0.3641], ["Ga", 0.5037, 0.2533, 0.3603], ["Ga", 0.7419, 0.9946, 0.3661], ["Ga", 0.4945, 0.7411, 0.3682], ["Ga", 0.7535, 0.5076, 0.3627], ["Sb", 0.125, 0.125, 0.317], ["Sb", 0.375, 0.375, 0.317], ["Sb", 0.125, 0.625, 0.317], ["Sb", 0.375, 0.875, 0.317], ["Sb", 0.625, 0.125, 0.317], ["Sb", 0.875, 0.375, 0.317], ["Sb", 0.625, 0.625, 0.317], ["Sb", 0.875, 0.875, 0.317], ["Ga", 0.0, 0.0, 0.2717], ["Ga", 0.25, 0.25, 0.2717], ["Ga", 0.0, 0.5, 0.2717], ["Ga", 0.25, 0.75, 0.2717], ["Ga", 0.5, 0.0, 0.2717], ["Ga", 0.75, 0.25, 0.2717], ["Ga", 0.5, 0.5, 0.2717], ["Ga", 0.75, 0.75, 0.2717], ["Sb", 0.125, 0.375, 0.2264], ["Sb", 0.375, 0.125, 0.2264], ["Sb", 0.125, 0.875, 0.2264], ["Sb", 0.375, 0.625, 0.2264], ["Sb", 0.625, 0.375, 0.2264], ["Sb", 0.875, 0.125, 0.2264], ["Sb", 0.625, 0.875, 0.2264], ["Sb", 0.875, 0.625, 0.2264], ["Ga", 0.0, 0.25, 0.1811], ["Ga", 0.25, 0.0, 0.1811], ["Ga", 0.0, 0.75, 0.1811], ["Ga", 0.25, 0.5, 0.1811], ["Ga", 0.5, 0.25, 0.1811], ["Ga", 0.75, 0.0, 0.1811], ["Ga", 0.5, 0.75, 0.1811], ["Ga", 0.75, 0.5, 0.1811], ["Sb", 0.125, 0.125, 0.1358], ["Sb", 0.375, 0.375, 0.1358], ["Sb", 0.125, 0.625, 0.1358], ["Sb", 0.375, 0.875, 0.1358], ["Sb", 0.625, 0.125, 0.1358], ["Sb", 0.875, 0.375, 0.1358], ["Sb", 0.625, 0.625, 0.1358], ["Sb", 0.875, 0.875, 0.1358], ["Ga", 0.0008, 0.9957, 0.0934], ["Ga", 0.2494, 0.2555, 0.0887], ["Ga", 0.0001, 0.4999, 0.0888], ["Ga", 0.2552, 0.7465, 0.0918], ["Ga", 0.5044, 0.0032, 0.0859], ["Ga", 0.7422, 0.2559, 0.0878], ["Ga", 0.505, 0.496, 0.0891], ["Ga", 0.7437, 0.7593, 0.0902], ["Sb", 0.1243, 0.3761, 0.041], ["Sb", 0.3875, 0.1489, 0.0403], ["Sb", 0.1345, 0.8813, 0.0499], ["Sb", 0.3731, 0.6172, 0.0463], ["Sb", 0.6373, 0.3937, 0.0359], ["Sb", 0.8674, 0.1108, 0.0495], ["Sb", 0.6327, 0.8793, 0.0369], ["Sb", 0.8719, 0.6353, 0.0479], ["Ga", 0.0093, 0.2105, 0.0077], ["Ga", 0.2293, 0.0395, 0.0081], ["Ga", 0.9962, 0.7686, 0.0067], ["Ga", 0.2702, 0.4857, 0.9931], ["Ga", 0.4617, 0.3279, 0.9946], ["Ga", 0.7982, 0.9823, 0.9905], ["Ga", 0.5102, 0.7272, 0.0009], ["Ga", 0.7531, 0.5517, 0.989], ["O", 0.8634, 0.4509, 0.6485], ["O", 0.0189, 0.2635, 0.5369], ["N", 0.4467, 0.0591, 0.4975], ["O", 0.8615, 0.7804, 0.9144], ["O", 0.5782, 0.5169, 0.6404], ["Al", 0.2963, 0.1671, 0.7435], ["O", 0.6251, 0.7639, 0.9017], ["O", 0.0041, 0.0758, 0.6361], ["Al", 0.9174, 0.973, 0.6591], ["Al", 0.4728, 0.5465, 0.679], ["Al", 0.8777, 0.5965, 0.6505], ["O", 0.6493, 0.6296, 0.8355], ["O", 0.1123, 0.363, 0.852], ["Ti", 0.5855, 0.5059, 0.8528], ["N", 0.7306, 0.6781, 0.5086], ["O", 0.8514, 0.9997, 0.8496], ["N", 0.2708, 0.4988, 0.8723], ["O", 0.797, 0.656, 0.7643], ["O", 0.7475, 0.9093, 0.732], ["O", 0.1689, 0.1285, 0.7591], ["Al", 0.9154, 0.5997, 0.7495], ["N", 0.5774, 0.5021, 0.5058], ["O", 0.1981, 0.9455, 0.8468], ["O", 0.9198, 0.397, 0.8893], ["Al", 0.0078, 0.754, 0.703], ["Al", 0.3642, 0.5009, 0.9168], ["Al", 0.3238, 0.912, 0.7343], ["O", 0.4192, 0.6339, 0.8105], ["O", 0.1261, 0.7489, 0.6702], ["Al", 0.1572, 0.8088, 0.5412], ["Al", 0.13, 0.4644, 0.8913], ["O", 0.3695, 0.1889, 0.63], ["O", 0.2436, 0.6695, 0.7351], ["N", 0.2191, 0.704, 0.507], ["N", 0.1466, 0.2987, 0.6266], ["N", 0.6221, 0.241, 0.4936], ["N", 0.5056, 0.5412, 0.8988], ["O", 0.2654, 0.2525, 0.7014], ["Al", 0.8917, 0.9091, 0.5397], ["O", 0.7611, 0.6709, 0.6346], ["O", 0.0368, 0.7072, 0.9585], ["N", 0.1968, 0.4697, 0.6931], ["Ti", 0.2781, 0.496, 0.6478], ["O", 0.0371, 0.0724, 0.8191], ["Al", 0.8262, 0.3888, 0.6013], ["O", 0.9584, 0.686, 0.6206], ["O", 0.4065, 0.0213, 0.5882], ["Ti", 0.6395, 0.2644, 0.5491], ["Al", 0.0885, 0.0057, 0.7725], ["Al", 0.1477, 0.6651, 0.9286], ["N", 0.1764, 0.6969, 0.8217], ["Al", 0.8914, 0.1108, 0.8151], ["Ti", 0.9432, 0.3762, 0.7833], ["O", 0.9208, 0.6416, 0.6965], ["Al", 0.5364, 0.9987, 0.827], ["O", 0.5048, 0.8562, 0.8362], ["O", 0.8319, 0.0637, 0.692], ["Al", 0.8833, 0.9666, 0.7409], ["O", 0.3904, 0.8356, 0.7678], ["Al", 0.497, 0.0181, 0.5467], ["Al", 0.0919, 0.0562, 0.8678], ["Al", 0.2643, 0.522, 0.737], ["O", 0.1558, 0.7066, 0.5791], ["N", 0.2094, 0.1313, 0.4873], ["Al", 0.2484, 0.3853, 0.8328], ["Al", 0.5, 0.1284, 0.6143], ["Al", 0.2133, 0.5891, 0.5516], ["N", 0.8757, 0.529, 0.958], ["Al", 0.9873, 0.2903, 0.8619], ["Al", 0.5044, 0.1166, 0.7406], ["N", 0.3522, 0.5297, 0.5402], ["O", 0.2176, 0.775, 0.9059], ["Al", 0.4708, 0.7651, 0.7989], ["O", 0.5121, 0.4306, 0.8142], ["N", 0.1254, 0.1271, 0.9756], ["O", 0.6239, 0.9856, 0.8706], ["O", 0.2177, 0.0851, 0.8974], ["Al", 0.2685, 0.9769, 0.5815], ["O", 0.6275, 0.6326, 0.9736], ["Al", 0.5345, 0.8741, 0.8875], ["N", 0.7774, 0.8387, 0.5696], ["Al", 0.4286, 0.5032, 0.7825], ["N", 0.0152, 0.1723, 0.8936], ["O", 0.5591, 0.1411, 0.5647], ["O", 0.7827, 0.793, 0.8331], ["Al", 0.2478, 0.2067, 0.6015], ["O", 0.907, 0.2638, 0.6071], ["N", 0.7626, 0.1907, 0.8911], ["O", 0.5804, 0.2546, 0.6319], ["O", 0.8133, 0.0783, 0.7726], ["Ti", 0.4577, 0.2308, 0.8215], ["Al", 0.3701, 0.3804, 0.5388], ["O", 0.1703, 0.9004, 0.6085], ["O", 0.9715, 0.882, 0.6195], ["Al", 0.3838, 0.2776, 0.6718], ["O", 0.6008, 0.7693, 0.7747], ["Al", 0.1624, 0.7467, 0.7697], ["O", 0.6844, 0.3954, 0.5852], ["O", 0.1811, 0.8911, 0.7543], ["O", 0.2466, 0.9329, 0.9645], ["O", 0.5621, 0.0084, 0.7758], ["Al", 0.9226, 0.9029, 0.9315], ["O", 0.0966, 0.3821, 0.9335], ["N", 0.4188, 0.2111, 0.7712], ["Al", 0.9027, 0.8732, 0.8279], ["Al", 0.8464, 0.7881, 0.6153], ["N", 0.2762, 0.9051, 0.534], ["Al", 0.4801, 0.6012, 0.5342], ["Al", 0.7551, 0.7321, 0.8802], ["O", 0.0332, 0.701, 0.752], ["O", 0.034, 0.8786, 0.5463], ["O", 0.5692, 0.8051, 0.6259], ["O", 0.3518, 0.8351, 0.6878], ["Al", 0.548, 0.6597, 0.929], ["Al", 0.7134, 0.7066, 0.7979], ["Al", 0.4954, 0.8088, 0.6726], ["Al", 0.4811, 0.2026, 0.4888], ["Al", 0.1555, 0.017, 0.9382], ["N", 0.6078, 0.636, 0.5698], ["N", 0.8228, 0.0177, 0.9354], ["O", 0.3478, 0.8942, 0.4622], ["O", 0.8851, 0.2612, 0.745], ["O", 0.5613, 0.9066, 0.7017], ["Al", 0.7321, 0.272, 0.8488], ["O", 0.9571, 0.9064, 0.782], ["N", 0.8681, 0.8844, 0.4854], ["O", 0.1026, 0.4757, 0.5427], ["Al", 0.0524, 0.9935, 0.5919], ["O", 0.6107, 0.2205, 0.8271], ["O", 0.0077, 0.7899, 0.8493], ["N", 0.7749, 0.9054, 0.6449], ["N", 0.3939, 0.3243, 0.4841], ["N", 0.0156, 0.276, 0.6896], ["Al", 0.0345, 0.204, 0.7389], ["O", 0.7189, 0.4198, 0.8535], ["Al", 0.2956, 0.0099, 0.4948], ["Al", 0.0831, 0.7746, 0.6186], ["Al", 0.0805, 0.2353, 0.9373], ["Al", 0.3353, 0.8391, 0.9352], ["O", 0.4904, 0.2253, 0.6997], ["N", 0.8816, 0.2662, 0.8231], ["O", 0.4715, 0.7372, 0.5153], ["O", 0.3396, 0.2863, 0.8458], ["Al", 0.9259, 0.6402, 0.9238], ["N", 0.2783, 0.479, 0.7897], ["O", 0.6457, 0.1214, 0.7166], ["Al", 0.787, 0.1636, 0.7299], ["O", 0.5411, 0.6753, 0.6805], ["O", 0.8682, 0.4544, 0.5573], ["Al", 0.8763, 0.1663, 0.9238], ["Al", 0.3445, 0.7954, 0.5032], ["Ti", 0.6938, 0.5411, 0.5356], ["N", 0.4375, 0.7393, 0.9529], ["O", 0.6007, 0.0321, 0.6343], ["Al", 0.6156, 0.8932, 0.7498], ["Al", 0.261, 0.7226, 0.6864], ["Al", 0.5438, 0.3936, 0.6136], ["O", 0.4921, 0.348, 0.5662], ["Al", 0.1513, 0.3325, 0.6818], ["N", 0.3742, 0.4073, 0.9623], ["Ti", 0.6973, 0.9789, 0.6811], ["Al", 0.94, 0.4035, 0.9421], ["O", 0.4209, 0.0771, 0.8393], ["Al", 0.2834, 0.5934, 0.8286], ["Al", 0.0323, 0.6377, 0.8392], ["N", 0.9467, 0.5247, 0.8138], ["N", 0.4052, 0.9278, 0.9025], ["O", 0.9455, 0.4386, 0.4793], ["Al", 0.6575, 0.9134, 0.6048], ["O", 0.7784, 0.2231, 0.5473], ["O", 0.2452, 0.5726, 0.9477], ["O", 0.0699, 0.321, 0.7706], ["N", 0.9367, 0.2618, 0.9614], ["Al", 0.8494, 0.4888, 0.8565], ["Al", 0.1555, 0.8122, 0.8585], ["O", 0.997, 0.0647, 0.7376], ["O", 0.0487, 0.9528, 0.9103], ["O", 0.4217, 0.5191, 0.7302], ["O", 0.2087, 0.512, 0.6012], ["Ti", 0.651, 0.7667, 0.5426], ["O", 0.9031, 0.4594, 0.7358], ["N", 0.4081, 0.4133, 0.651], ["O", 0.9204, 0.8852, 0.9843], ["N", 0.1701, 0.0943, 0.5765], ["Al", 0.159, 0.3895, 0.5813], ["Al", 0.0155, 0.2197, 0.6395], ["Al", 0.6238, 0.2328, 0.6809], ["Al", 0.7467, 0.0456, 0.8863], ["Al", 0.8829, 0.3567, 0.6985], ["Al", 0.3229, 0.0113, 0.8707], ["O", 0.7521, 0.2852, 0.6925], ["O", 0.3706, 0.046, 0.7272], ["N", 0.2536, 0.2956, 0.5559], ["O", 0.8228, 0.6065, 0.884], ["O", 0.9288, 0.0459, 0.5602], ["Al", 0.909, 0.1875, 0.561], ["O", 0.5898, 0.9164, 0.5557], ["Al", 0.9792, 0.4141, 0.5274], ["O", 0.3426, 0.6264, 0.6613], ["Al", 0.1572, 0.1907, 0.5331], ["Al", 0.6178, 0.658, 0.6302], ["N", 0.0538, 0.5961, 0.8928], ["O", 0.952, 0.8848, 0.7001]]}, "definitions": "The barrier for holes is the channel's valence edge less the insulator's, and that for electrons is the insulator's conduction edge less the channel's. By our own rule, the glass's valence edge passes over one filled level for every 20 anions, which in oxides usually puts it 0.2 to 0.7 eV under the highest, and with nitrogen can put it further. Its conduction edge passes over up to as many empty levels that are spread over fewer than ten atoms.", "run_times": ["r²SCAN and HSE06 on the channel's crystal in our DFT code (8 atoms): 64 s on 16 vCPUs (AMD EPYC).", "melt, quench and vibrations of the glass with PET-MAD, 6 runs (122 atoms): 1,543 to 2,869 s each on 4 vCPUs (AMD EPYC, Intel Xeon).", "r²SCAN relaxation of the glass in our DFT code, 6 runs (122 atoms): 136 to 544 s each on 16 vCPUs (AMD EPYC).", "levels of the glass in our DFT code, once with HSE06 and twice with dielectric-dependent PBE0, 6 runs (122 atoms): 207 to 402 s each on 16 vCPUs (AMD EPYC, Intel Xeon).", "melt and quench of the insulator on the channel with PET-MAD, 10 runs (291 atoms): 600 to 1,730 s each on 16 vCPUs (AMD EPYC, Intel Xeon).", "r²SCAN relaxation of the stack in our DFT code, 10 runs (291 atoms): 300 to 833 s each on 16 vCPUs (AMD EPYC, Intel Xeon)."]}